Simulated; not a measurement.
{"formula": "BaCa3Se4", "space_group": "P6_3/mmc", "property": "effective masses", "method": {"name": "r²SCAN+rVV10 without spin–orbit coupling or phonons, as the bare bands' conductivity masses, averaged over each edge's carriers at 300 K", "program": "The DFT code and BoltzTraP2 26.3.1", "known_error": "In our tests against HSE06 with spin–orbit coupling, r²SCAN's mean masses were 8% off for the electrons of 12 semiconductors and 13% off for the holes of nine, which were mostly too light."}, "notes": ["A carrier's mass is the harmonic mean over directions.", "The distance to the next band is the least at one k-point, among the states within 0.1 eV of the edge.", "The remaining notes are on the crystal's structure and ground state.", "The gap in r²SCAN+rVV10 is typically 20 to 30% too narrow, by our tests."], "values": {"electron_mass_mₑ": 0.55, "electron_masses_by_direction_mₑ": {"in the ab plane": 0.6, "along c": 0.47}, "electron_density_of_states_mass_mₑ": 1.3, "effective_density_of_conduction_states_at_300_K_per_cm3": 3.7e+19, "conduction_bottom_at": "M", "distance_to_the_next_conduction_band_eV": 0.0, "hole_mass_mₑ": 0.54, "hole_masses_by_direction_mₑ": {"in the ab plane": 1.1, "along c": 0.27}, "hole_density_of_states_mass_mₑ": 0.63, "effective_density_of_valence_states_at_300_K_per_cm3": 1.3e+19, "valence_top_at": "Γ", "distance_to_the_next_valence_band_eV": 0.11}, "structure": {"cell": {"a": 4.267, "c": 28.421}, "sites": [["Ba", "2c", "1/3", "2/3", 0.25], ["Ca", "2a", 0, 0, 0], ["Ca", "4f", "1/3", "2/3", 0.6181], ["Se", "4e", 0, 0, 0.1768], ["Se", "4f", "1/3", "2/3", 0.0591]], "relaxed_in": "r²SCAN+rVV10", "starting_structure": "a calculated one from the Alexandria database"}, "ground_state": {"method": "r²SCAN+rVV10", "program": "dft", "energy_above_hull_meV_per_atom": 37, "magnetic_order": "none"}, "run_times": {"this_property": ["r²SCAN+rVV10 single point with band energies, 6 runs (16 atoms, 27 k-points): from 9 s (bands at 28 k-points) to 82 s (bands at 320 k-points) on 16 vCPUs (AMD EPYC), summing to 4.2 min.", "BoltzTraP2, band interpolation and Boltzmann transport (16 atoms, 8 bands, 376 irreducible k-points): 21 s on 4 vCPUs (Intel Xeon).", "Together these used 69 vCPU-minutes."]}}